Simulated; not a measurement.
{"formula": "ZrPd2Zn3", "space_group": "P4mm", "property": "magnetic ground state among collinear orders", "method": {"name": "r²SCAN", "program": "dft", "known_error": "On metals with no moment on V to Ni or in an f shell in our tests, it told rightly whether a magnet has a net moment or is an antiferromagnet in 4 of 7, gave moments to 7 of 18 that have no magnetic order, and made weak magnets' moments several times too large. Its competing phases and elements may have used any of our builds. Put on one zero, their energies agreed within 0.13 meV per atom in nine of ten, but about one magnetic run in fifty ended in another state."}, "notes": ["The moments are spins alone, and a site's is that within a sphere whose radius is about 0.4 of its atom's shortest bond.", "A label such as Pd2 counts that element's sites, in the structure's order.", "The polarisation is averaged over about 0.1 eV."], "caution": "Some of these results are doubtful; see the notes after them.", "values": {"magnetic_order": "ferromagnetic", "kind_of_order_is_decided_in_this_method": false, "net_moment_μB_per_formula_unit": 0.64, "magnetisation_T": 0.08, "site_moments_μB": {"Zr": 0.37, "Pd2": 0.03}, "spin_polarisation_at_fermi_level_percent": 2, "list_of_orders": [{"order": "parallel spins", "energy_meV_per_magnetic_atom": 0}, {"order": "spins opposed in none of the Zr–Zr pairs at 3.18 Å and all at 9.21 Å", "energy_meV_per_magnetic_atom": 1.0}, {"order": "spins opposed in half of the Zr–Zr pairs at 3.18 Å and all at 9.21 Å (0.2 μB on Zr)", "energy_meV_per_magnetic_atom": 14.3}, {"order": "no moments", "energy_meV_per_magnetic_atom": 15.3}]}, "structure": {"cell": {"a": 3.179, "c": 9.21}, "sites": [["Zr", "1a", 0, 0, 0], ["Pd", "1a", 0, 0, 0.3537], ["Pd", "1b", 0.5, 0.5, 0.8043], ["Zn", "1a", 0, 0, 0.6561], ["Zn", "1b", 0.5, 0.5, 0.2029], ["Zn", "1b", 0.5, 0.5, 0.5009]], "relaxed_in": "r²SCAN", "starting_structure": "a calculated one from the Open Quantum Materials Database"}, "ground_state": {"method": "r²SCAN", "program": "dft", "energy_above_hull_meV_per_atom": 101}, "notes_on_the_results": {"notes": ["By their coarse meshes of k-points, the list's energies can be several meV off.", "The magnetic order is undecided, since the lowest states are too close to rank with confidence. One of them has opposed spins and no net moment, and the values are for another. DFT often gives a metal weak moments that the real one lacks, so this one's may not be real.", "This is the lowest state found from eight collinear starts. The list's distances and energies, per Zr, are from rougher runs with fewer k-points, on the structure relaxed from parallel spins. With the full k-points, and relaxed only where that promised a gain, the best other state lies 1.1 meV per Zr higher."]}}